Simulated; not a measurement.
{"formula": "Sr3Pd4In7", "space_group": "C2/m", "property": "orbital make-up of the electronic states", "method": {"name": "r²SCAN, with Löwdin's projections of the states", "program": "our DFT code", "known_error": "In our tests on 61 crystals, our DFT code and VASP agreed within 0.05 eV on a centre and 1 point on a share nine times in ten, but another choice of orbitals often changes a share by 10 to 60% of itself, and typically moves a centre by 0.1 eV, or by 0.3 for an early metal's d and 0.7 for a metal's p."}, "notes": ["Our DFT code projects the states on free atoms' orbitals, made orthogonal by Löwdin's method, and our own script averages over energy, so counts and shares are approximate.", "A shell's centre is the mean energy of the middle 80% of its filled states, over all its element's atoms, and its marks are the means around their 10% and 90% points. Its count includes its share of the bonds, so a formally empty shell has one too.", "Energies are from the Fermi level, and states are counted down to −12 eV, or −17 for In 5s and In 5p. A shell may have gaps between its marks, so its centre is a mean and needn't be a level. Weight in a distant band can pull a mark far out, and the centre too.", "Densities of states are of both spins, and are converged to about 5%, except beside narrow peaks and in dips. Those at the Fermi level are averaged over about 0.1 eV, so beside a steep edge they take in its tail.", "The rest of the states lies in shells that aren't named, such as most elements' outer s, or in no orbital, as between the atoms. Most metals' empty p shells aren't projected on, so their neighbours' counts and shares take in part of that weight.", "The empty d shell of Sr is projected on for the shares, and not for the counts.", "The d shell of Sr is wide enough to take in part of the neighbours' states, so its weight at the Fermi level can be too high.", "These states are calculated without spin–orbit coupling, which would split In 5p."], "structure": {"cell": {"a": 16.942, "b": 4.604, "c": 10.163, "beta": 122.97}, "sites": [["Sr", "2a", 0, 0, 0], ["Sr", "4i", 0.3075, 0, 0.3009], ["Pd", "4i", 0.1187, 0, 0.8382], ["Pd", "4i", 0.3368, 0, 0.716], ["In", "2c", 0, 0, 0.5], ["In", "4i", 0.158, 0, 0.4257], ["In", "4i", 0.3176, 0, 0.9715], ["In", "4i", 0.4972, 0, 0.7142]], "relaxed_in": "r²SCAN", "starting_structure": "a calculated one from the Alexandria database"}, "values": {"filled_shells": {"Pd 4d": {"electrons_per_atom": 9.4, "centre_eV": -2.97, "lower_mark_eV": -3.9, "upper_mark_eV": -2.0}, "In 5s": {"electrons_per_atom": 1.2, "centre_eV": -5.49, "lower_mark_eV": -7.9, "upper_mark_eV": -1.4}, "In 5p": {"electrons_per_atom": 2.2, "centre_eV": -2.59, "lower_mark_eV": -6.3, "upper_mark_eV": -0.4}}, "states_at_the_fermi_level_per_eV_per_atom": 0.37, "mean_states_per_eV_per_atom_in_ranges_from_the_fermi_level": {"−1.5 to 0 eV": 0.46, "−0.3 to 0 eV": 0.43, "0 to 0.3 eV": 0.38, "0 to 1.5 eV": 0.4}, "shares_at_the_fermi_level_percent": {"In 5p": 54, "Sr 4d": 20, "Pd 4d": 14, "In 5s": 6, "the rest": 6}, "states_at_the_fermi_level_per_eV_per_atom_of_its_element": {"Sr 4d": 0.35, "Pd 4d": 0.18, "In 5s": 0.045, "In 5p": 0.41}}, "ground_state": {"method": "r²SCAN", "program": "our DFT code", "energy_above_hull_meV_per_atom": 29, "magnetic_order": "none"}, "notes_on_the_results": {"notes": ["Within 1.5 eV of the Fermi level the density of states, per eV and atom and averaged over about 0.1 eV, is highest (0.51) at −0.65 eV. Within 1.5 eV of the Fermi level it is lowest (0.35) at +1.15 eV."]}, "run_times": {"this_property": ["Our DFT code, r²SCAN single point with density of states, 2 runs (14 atoms, 9×9×9 k-mesh, 16×16×16 k-mesh for the density of states): 4.1 to 4.2 min each on 16 vCPUs (AMD EPYC).", "Of these, the runs added for the analysis of the shells (methods run: r²SCAN) used 65 vCPU-minutes.", "Of these, the runs added for the analysis of the Fermi level (methods run: r²SCAN) used 66 vCPU-minutes.", "A calculation may also rest on runs that weren't added for it."]}}